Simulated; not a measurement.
{"molecule": "ScI2", "what": "The cross section and rate for the ionisation of scandium diiodide by electrons, with its polarisability, in the gas", "formula": "I2Sc", "about": "Each species is calculated as one molecule in vacuum, in its lowest form found. Molecules are chosen to fill series, and some have never been made.", "series": ["The ions of MI2, in the gas", "The ions of ScX2, in the gas", "The ions of ScIₙ, in the gas"], "method": {"structure": "The lowest form found of the neutral, a doublet, from starts that the learned potential OrbMol-v2 proposed. It was relaxed in ωB97X-D3(BJ), in PySCF.", "cross_section": "The binary-encounter-Bethe (BEB) model of Kim and Rudd (Phys. Rev. A 50, 3954), a formula with no fitted constant, on the binding and kinetic energies of Hartree–Fock orbitals from PySCF 2.15.1. Those are in def2-TZVP. The level with the largest share (95%) of the orbital that ωB97X-D3(BJ)'s ion lacks is moved to ωB97M-V's vertical ionisation energy, as is any that lies above that, and the others keep Hartree–Fock's energies, which are often too deep. The rates depend strongly on those levels, so they're rougher than the peak. It's the total over all the ions that a collision gives, but leaves out excitation followed by autoionisation. Orbitals of like energies are listed together. Atoms beyond Ne have that basis uncontracted, and SBKJC core potentials, after Huo and Kim (Chem. Phys. Lett. 319, 576). Ionisation from those cores is left out.", "on_G₀W₀'s_levels": "The same sum, on ωB97X-D3(BJ)'s orbitals in that basis, with their binding energies from PySCF's G₀W₀ (density-fitted, by analytic continuation), and with no level moved. Each estimates a band of the photoelectron spectrum, without spin–orbit coupling, though beyond about 20 eV a real band often breaks up into satellites. Levels that DFT puts deeper than 40 eV only keep DFT's energies, and are marked so. A level's make-up is Löwdin's, in the free atoms' orbitals. Each spin has levels of its own, which only roughly stand for the ion's multiplets.", "dipole_and_polarisability": "ωB97M-V without its VV10 term, in PySCF, with all electrons in x2c-TZVPPall and diffuse functions. The polarisability is the electronic part alone, from the dipole in small static fields."}, "checks_against_measurements": ["On 1 measured peak cross section of a transition metal's compound, BEB on Hartree–Fock's levels is off by 0.30 Å² (2.0%), but that is too few to judge. BEB on G₀W₀'s levels is off by 9.7%.", "The rates, and the cross sections away from the peak, aren't checked.", "On 23 measured first photoelectron bands of transition metals' compounds (mostly closed shells), G₀W₀ is off by a mean of 0.25 eV (2.6%) and at most 0.7 eV, which passes the limit of 5% that was set beforehand. Their deeper levels aren't checked.", "On 16 measured polarisabilities (of hydrides, halides, three metallocenes and OsO4), ωB97M-V is off by a mean of 0.31 Å³ (3.6%), which passes the limit of 6% that was set beforehand, as do its trends. It had no case like this one, so this counts as unchecked."], "doubts": ["Some of these results are doubtful; see the notes after them."], "vertical_ionisation_energy_eV": {"ωB97M-V": 7.59, "PBE0-D3(BJ)": 7.32, "r²SCAN-D4": 7.06, "B2GP-PLYP-D3(BJ)": 7.22, "CCSD(T)": 7.19}, "Hartree–Fock_orbitals_[binding_eV,kinetic_eV,electrons]": [[10.0, 15.1, 1], [10.1, 12.5, 7], [10.1, 77.8, 1, "moved to the ionisation energy"], [10.5, 15.4, 2], [11.6, 14.7, 2], [23.5, 10.6, 4], [42.1, 56.3, 2], [43.7, 55.9, 2], [44.9, 56.3, 2], [70.3, 32.0, 1], [71.8, 32.0, 1]], "BEB_cross_section_Å²": {"8 eV": 0.0263, "10 eV": 0.163, "12 eV": 2.19, "15 eV": 5.44, "20 eV": 9.23, "30 eV": 13.0, "50 eV": 14.8, "70 eV": 14.5, "100 eV": 13.2, "200 eV": 9.65, "500 eV": 5.35, "1000 eV": 3.17}, "its_peak": {"eV": 53, "Å²": 14.8}, "BEB_rate_coefficient_for_Maxwellian_electrons_m³_per_s": {"kT = 2 eV": {"value": 9.9e-16, "with_the_methods'_highest_and_lowest_ionisation_energies": [9.9e-16, 1.1e-15]}, "kT = 3 eV": {"value": 6.7e-15, "with_the_methods'_highest_and_lowest_ionisation_energies": [6.7e-15, 7e-15]}, "kT = 5 eV": {"value": 3.5e-14, "with_the_methods'_highest_and_lowest_ionisation_energies": [3.5e-14, 3.6e-14]}, "kT = 10 eV": {"value": 1.4e-13, "with_the_methods'_highest_and_lowest_ionisation_energies": [1.4e-13, 1.4e-13]}}, "on_G₀W₀'s_levels": {"G₀W₀_levels_[binding_eV,kinetic_eV,electrons,make-up]": [[7.5, 80.4, 1, "82% Sc 3d"], [9.8, 13.1, 8, "92% I 5p"], [10.2, 15.7, 2, "98% I 5p"], [11.2, 16.1, 2, "80% I 5p"], [20.4, 10.9, 4, "90% I 5s"], [38.2, 56.0, 2, "100% Sc 3p"], [39.4, 55.9, 4, "100% Sc 3p"], [61.7, 31.9, 2, "99% Sc 3s", "DFT's"]], "BEB_cross_section_Å²": {"8 eV": 0.0301, "10 eV": 0.296, "12 eV": 2.61, "15 eV": 5.98, "20 eV": 9.83, "30 eV": 13.9, "50 eV": 15.8, "70 eV": 15.4, "100 eV": 14.0, "200 eV": 10.2, "500 eV": 5.64, "1000 eV": 3.34}, "its_peak": {"eV": 52, "Å²": 15.8}, "BEB_rate_coefficient_for_Maxwellian_electrons_m³_per_s": {"kT = 2 eV": 1.1e-15, "kT = 3 eV": 7.5e-15, "kT = 5 eV": 3.9e-14, "kT = 10 eV": 1.5e-13}, "agreement": "Its first level, at 7.52 eV, is 1% below ωB97M-V's vertical ionisation energy without its spin–orbit shift. Its peak is 6% above that on Hartree–Fock's levels, and its rate at kT = 3 eV is 12% above theirs."}, "in_ωB97M-V": {"dipole_moment_D": 0.14, "mean_polarisability_Å³": 15.8}, "atoms_in_ωB97X-D3(BJ)_Å": "Sc 0.000 0.000 0.000; I 2.494 -0.245 0.972; I -2.505 0.300 -0.929", "notes_on_the_results": {"doubts": ["ωB97M-V is 0.40 eV from CCSD(T) for the vertical ionisation energy, so the main value is unsure."]}, "run_times": ["ωB97X-D3(BJ) relaxations of a neutral species, with its vibrations, and its single points in four functionals and with spin–orbit coupling, and its ions at that structure, its Hartree–Fock orbitals and its dipole in small fields, in PySCF (3 atoms): 1,069 s on 4 vCPUs (AMD EPYC).", "ωB97X-D3(BJ) single points of a neutral and its cation, with the neutral's Hartree–Fock orbitals and G0W0 levels, in PySCF (3 atoms): 92 s on 4 vCPUs (Intel Xeon)."]}